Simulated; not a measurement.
{"formula": "BaB2S4", "space_group": "R-3c", "property": "surface energy and band edges", "of": {"face": "(1 0 -1 4)", "termination": "S, with Ba at 1.08 Å beneath it as cut"}, "method": {"name": "r²SCAN+rVV10 on a slab, with HSE06 for the band edges that are marked so", "program": "dft", "known_error": "In our tests on ten faces, ionisation energies were on average 0.4 eV off in HSE06 and 0.8 in r²SCAN, and up to 1.1 and 1.7 too low (MgO), and seven faces' affinities 0.3 and 0.4 eV off on average, and up to 0.9 and 1.2; the surface energy is untested."}, "notes": ["The band edges are the crystal's own, and leave out the face's states in the gap.", "The cut isn't flat, but goes round some atoms.", "The cut breaks 10.0 Ba–S (3.14 to 3.63 Å) bonds per nm², for the two new faces together.", "The slab is bare and stoichiometric. A learned potential (PET-OMat) chose its cut and starting positions, from which r²SCAN+rVV10 relaxed it, with its middle held. A reconstruction may have been missed.", "The remaining notes are on the crystal's structure and ground state.", "The gap in r²SCAN+rVV10 is typically 20 to 30% too narrow, by our tests."], "caution": "The crystal's structure or ground state is in some doubt; see the notes after the results.", "structure": {"cell": {"a": 8.822, "c": 44.863}, "sites": [["Ba", "6a", 0, 0, 0.25], ["Ba", "12c", 0, 0, 0.1506], ["B", "36f", 0.0314, 0.2129, 0.4597], ["S", "36f", 0.0332, 0.2269, 0.5422], ["S", "36f", 0.0374, 0.2796, 0.7971]], "relaxed_in": "r²SCAN+rVV10", "starting_structure": "a calculated one from the Open Quantum Materials Database", "slab": {"atoms": 126, "thickness_A": 18.9, "surface_cell": {"a": 8.82, "b": 18.09, "gamma": 90.0}}}, "values": {"surface_energy_J_per_m2": 0.43, "ionisation_energy_eV": 6.26, "electron_affinity_eV": 3.06, "ionisation_energy_hse06_eV": 6.72, "electron_affinity_hse06_eV": 2.82, "gap_at_face_eV": 2.73, "filled_surface_states_above_valence_top_eV": 0.47, "tensile_surface_stress_averaged_over_directions_N_per_m": 0.2, "outer_atoms_move_out_from_slab_middle_A": {"S": 0.06}}, "ground_state": {"method": "r²SCAN+rVV10", "program": "dft", "energy_above_hull_meV_per_atom": 32, "magnetic_order": "none"}, "notes_on_the_results": {"notes": ["The remaining notes are on the crystal's structure and ground state.", "The crystal lies 32 meV per atom above another structure of this formula, a measured one (COD 1510637) in space group Cc."]}, "run_times": {"this_property": ["The learned potential PET-OMat, first guess at the structure, which DFT may not use (42 atoms): 17 s on 4 vCPUs (AMD EPYC).", "The learned potential PET-OMat, screening and relaxations of candidate slabs, 5 runs: from 2.9 min (at most 128 atoms, 1 face) to 15 min (at most 128 atoms, 12 faces) on 16 vCPUs (AMD EPYC), summing to 30 min.", "r²SCAN+rVV10 relaxation in a fixed cell, 6 runs (cell with vacuum): from 16 s (42 atoms, 4 k-points, 7 steps) to 4.3 min (126 atoms, 2 k-points, 8 steps) on 16 vCPUs, summing to 11 min.", "r²SCAN+rVV10 single point, 12 runs: from 7 s (42 atoms, 9 k-points, cell with vacuum) to 1.7 min (126 atoms, 6 k-points, cell with vacuum) on 16 vCPUs, summing to 5.2 min.", "r²SCAN+rVV10 single point with band energies, 3 runs: from 7 s (42 atoms, 16 k-points, bands at 1 k-point) to 2.3 min (126 atoms, 6 k-points, bands at 10 k-points, cell with vacuum) on 16 vCPUs, summing to 3.1 min.", "HSE06 single point with band energies (42 atoms, 16 k-points, bands at 3 k-points): 2.1 min on 32 vCPUs (Intel Xeon).", "HSE06 single point, 2 runs (cell with vacuum): 21 s (42 atoms, 4 k-points) and 4.1 min (84 atoms, 2 k-points) on 16 vCPUs.", "Together these used 15 vCPU-hours.", "These runs were for 4 cuts of its faces together."]}}